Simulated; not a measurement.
{"formula": "BaAu5In", "space_group": "R-3m", "property": "band gap", "method": {"name": "HSE06, without phonons or spin–orbit coupling, but for the values that name the coupling", "program": "dft", "known_error": "In our tests HSE06 closed several narrow gaps, of up to 0.3 eV, and an optical one of 0.75 eV. A zero can also be false where the real crystal has a lower symmetry."}, "values": {"band_gap_eV": 0.0, "band_gap_with_spin_orbit_eV": 0.0}, "structure": {"cell": {"a": 5.657, "c": 33.327}, "sites": [["Ba", "3a", 0, 0, 0], ["Ba", "3b", 0, 0, 0.5], ["Au", "6c", 0, 0, 0.166], ["Au", "6c", 0, 0, 0.3124], ["Au", "18h", 0.1666, 0.8334, 0.7604], ["In", "6c", 0, 0, 0.393]], "relaxed_in": "r²SCAN", "starting_structure": "a calculated one, made by putting other elements into a structure from the Materials Project or the Crystallography Open Database and relaxing it with the learned potential PET-OMat"}, "ground_state": {"method": "r²SCAN", "program": "dft", "energy_above_hull_meV_per_atom": 9, "band_gap_eV": 0.0, "band_gap_with_spin_orbit_eV": 0.0, "magnetic_order": "none"}, "notes_on_the_results": {"notes": ["The valence and conduction bands overlap, by at least 0.44 eV.", "When HSE06 is made self-consistent with spin–orbit coupling, any gap is still under 0.05 eV."]}, "run_times": {"this_property": ["HSE06 single point with band energies (14 atoms, 50 k-points, bands at 12 k-points): 51 s on 16 vCPUs (AMD EPYC).", "HSE06+SOC single point with band energies (14 atoms, 50 k-points, bands at 3 k-points): 11 min on 16 vCPUs (Intel Xeon).", "Together these used 3.2 vCPU-hours."]}}